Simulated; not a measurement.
{"formula": "CsY(CO3)2", "space_group": "C2/c", "property": "orbital make-up of the electronic states", "method": {"name": "r²SCAN, with Löwdin's projections of the states", "program": "our DFT code", "known_error": "In our tests on 61 crystals, our DFT code and VASP agreed within 0.05 eV on a centre and 1 point on a share nine times in ten, but another choice of orbitals often changes a share by 10 to 60% of itself, and typically moves a centre by 0.1 eV, or by 0.3 for an early metal's d and 0.7 for a metal's p."}, "notes": ["Our DFT code projects the states on free atoms' orbitals, made orthogonal by Löwdin's method, and our own script averages over energy, so counts and shares are approximate.", "A shell's centre is the mean energy of the middle 80% of its filled states, over all its element's atoms, and its marks are the means around their 10% and 90% points. Its count includes its share of the bonds, so a formally empty shell has one too.", "What a shell has below the lowest energy that is counted, as in the 2s bands of N, O and F, is left out, so its count can be short.", "Energies are from the valence-band top, and states are counted down to −12 eV, or −17 for Cs 5p. A shell may have gaps between its marks, so its centre is a mean and needn't be a level. Weight in a distant band can pull a mark far out, and the centre too.", "The shares of the highest filled and the lowest empty state are means over any states that are degenerate with them. Those within 0.3 eV can differ, since a flatter band nearby can outweigh that state.", "The rest of the states lies in shells that aren't named, such as most elements' outer s, or in no orbital, as between the atoms. Most metals' empty p shells aren't projected on, so their neighbours' counts and shares take in part of that weight.", "The empty d shell of Cs isn't projected on, so the other atoms' shares take in part of that weight.", "The d shell of Y is wide enough to take in part of the neighbours' states, so its weight in the filled states can be too high.", "These states are calculated without spin–orbit coupling, which would split Cs 5p.", "The remaining notes are on the crystal's structure and ground state.", "The gap in r²SCAN is typically 20 to 30% too narrow, by our tests."], "caution": "The crystal's structure or ground state is in some doubt; see the notes after the results.", "values": {"filled_shells": {"Cs 5p": {"electrons_per_atom": 6.0, "centre_eV": -6.04, "lower_mark_eV": -7.0, "upper_mark_eV": -4.6}, "Y 4d": {"electrons_per_atom": 1.1, "centre_eV": -3.93, "lower_mark_eV": -7.6, "upper_mark_eV": -0.9}, "C 2p": {"electrons_per_atom": 1.4, "centre_eV": -5.92, "lower_mark_eV": -6.9, "upper_mark_eV": -4.8}, "O 2p": {"electrons_per_atom": 4.8, "centre_eV": -3.01, "lower_mark_eV": -7.1, "upper_mark_eV": -0.6}}, "shares_within_0.3_eV_of_the_valence_band_top_percent": {"O 2p": 97, "Y 4d": 2, "the rest": 2}, "shares_within_0.3_eV_of_the_conduction_band_bottom_percent": {"Y 4d": 57, "C 2p": 30, "O 2p": 10, "the rest": 3}, "shares_of_the_highest_filled_state_percent": {"O 2p": 97, "Y 4d": 2, "the rest": 2}, "shares_of_the_lowest_empty_state_percent": {"Y 4d": 60, "C 2p": 31, "O 2p": 7, "the rest": 2}}, "structure": {"cell": {"a": 9.031, "b": 9.225, "c": 7.325, "beta": 111.06}, "sites": [["Cs", "4e", 0, 0.0959, 0.25], ["Y", "4e", 0, 0.5939, 0.25], ["C", "8f", 0.2186, 0.3713, 0.2352], ["O", "8f", 0.0825, 0.378, 0.0902], ["O", "8f", 0.1767, 0.2227, 0.7566], ["O", "8f", 0.2389, 0.4657, 0.3708]], "relaxed_in": "r²SCAN", "starting_structure": "a calculated one from the Alexandria database"}, "ground_state": {"method": "r²SCAN", "program": "our DFT code", "energy_above_hull_meV_per_atom": 12, "magnetic_order": "none"}, "notes_on_the_results": {"notes": ["Cs 5p nowhere holds most of the states, so it has no band of its own.", "The remaining notes are on the crystal's structure and ground state.", "The crystal lies 12 meV per atom above another structure of this formula, one built by analogy with a form of CsGdC₂O₆, in space group P-1."]}, "run_times": {"this_property": ["Our DFT code, r²SCAN single point with density of states (20 atoms, 4×4×4 k-mesh, 648-point k-mesh for the density of states): 51 s on 16 vCPUs (Intel Xeon)."]}}